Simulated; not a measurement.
{"material": "amorphous SiO₂/largely crystalline HfO₂ with an oxide layer of 50% Be and 50% Ti", "family": "dipole layers between amorphous silica and largely crystalline hafnia", "design": {"dopant": "Ti", "codopant": "Be", "share": 50}, "added_cations_1e14_per_cm2": {"Be": 3.63, "Ti": 3.63}, "method": "Learned potentials made this structure. NEP89 quenched the two films, and PET-MAD relaxed them, and then, with every mass set to 25 u, melted the middle of the stack at 5000 K, held it at 3200 K for 4.5 ps, cooled it to 1400 K in 9 ps and then to 100 K, and relaxed it. r²SCAN at 500 eV (PAW, Γ point, dipole correction) then relaxed it for up to 12 steps, towards 0.12 eV/Å. Atoms tagged 0 stayed where the potentials put them, and those tagged 2 moved as one body. The undoped stacks' and crystalline oxides' values were calculated beforehand in the DFT code, with the same PAW files. A threshold shift is the vacuum step of a blank, which is the same stack with a layer of HfO₂, less this stack's.", "check_against_measurements": "This method missed its check: for six elements, differences between mean shifts were 0.32 V off, where 0.25 was allowed and predicting no change gives 0.44. That supports a large change's direction, and not its size. The other quantities are unchecked. No measured shift was compared for Be. Measured with Ti alone, in other stacks: about +0.25 V for 1 nm of its oxide (Maeng et al., Applied Physics Letters 96, 082905, 2010).", "limits": "There is no silicon channel, gate metal or fixed charge, and the layer was put at the interface by hand. The potentials have no explicit long-range electrostatics. PET-MAD's energies favour large dipoles more than r²SCAN's do, so it probably exaggerates differences between layers. The slab's free faces can set its gap. The melt's height is fixed by an assumed volume for each oxide, which the added thickness mostly repeats.", "note": "This is one small glass. Its step scatters from glass to glass by 0.6 to 1.2 V, depending on the layer, so only the mean of many is a prediction. A state's shares are as the DFT code divides it among the atoms, and another division would give other shares.", "zero_of_the_shifts": "The blank only adds HfO₂ to HfO₂, which should shift nothing, yet its vacuum step lies 0.26 ± 0.05 V from that of the stack with no layer, for an unknown cause. So the zero of these shifts is unsure by about that much, and those from the blank were mostly more negative than the measured ones.", "threshold_shift_of_all_cells_V": {"mean": 0.081, "standard_error": 0.068, "cells": 128, "mean_from_the_stack_with_no_layer": 0.345}, "r2SCAN": {"vacuum_step_hafnia_less_silica_eV": -1.268, "slab_gap_eV": 3.516, "highest_filled_state_shares": {"Si": 0.02, "O": 0.95, "Hf": 0.02, "Be": 0.0, "Ti": 0.02}, "lowest_empty_state_shares": {"Si": 0.01, "O": 0.19, "Hf": 0.01, "Be": 0.01, "Ti": 0.78}, "threshold_shift_V": -0.337, "largest_force_left_eV_per_angstrom": 0.091, "dopants": {"Be": {"effective_coordination_number": 3.28, "oxygen_bond_angstrom": 1.584, "share_of_its_oxygens_on_Si": 0.27, "share_of_its_oxygens_on_Hf": 0.55}, "Ti": {"effective_coordination_number": 4.24, "oxygen_bond_angstrom": 1.875, "share_of_its_oxygens_on_Si": 0.29, "share_of_its_oxygens_on_Hf": 0.65}}, "Si_O_Si_bridges": 42, "oxygens_on_one_Si": 12, "O_O_bonds": 0}, "structure_from_the_learned_potentials": {"cell_angstrom": [10.5, 10.5, 28.0], "elements": "Si Si O O Si O O Si O Si Si Si O O O O Si Si O O O O Si O O O O O Si O Si O O O O O Si O Si O Si O O O O O O O O O Si O Si Si Si Si O Si O O O O O Si Si O O O O O O Si O Hf O Hf O O O O O O O O O Hf O Hf Hf O O O O O O Hf Hf O Hf Hf O O O O O O Hf Hf O Hf Hf Hf O O Hf O Hf O O Hf O Hf O O Hf Hf O Hf O O O O O O Hf O O O O Hf O Hf O O O Be Ti O O O O O O Be Ti O Be O Ti Ti Be O O O", "tags": "01100001000110100010110101011010010101101011100000010111000111101101010122212111112121121221121211112112222111212221222222221211222111221122111111111111111111111111", "positions_angstrom": [[4.136, 7.156, 6.27], [5.714, 6.915, 13.81], [9.966, 2.717, 10.119], [8.192, 3.64, 8.588], [0.783, 10.255, 5.922], [3.46, 0.611, 8.954], [5.888, 6.121, 8.488], [6.0, 8.514, 11.269], [10.328, 5.417, 7.867], [1.398, 2.364, 6.415], [1.23, 7.497, 5.841], [6.57, 9.194, 15.192], [6.725, 5.806, 13.273], [1.045, 3.868, 5.991], [1.901, 3.578, 9.243], [9.166, 0.664, 8.787], [3.33, 0.616, 7.346], [4.938, 7.411, 8.885], [5.5, 8.178, 12.788], [4.761, 0.127, 6.807], [8.389, 0.436, 12.206], [8.46, 3.662, 12.442], [5.347, 4.935, 7.466], [3.438, 0.087, 11.721], [4.253, 4.158, 8.376], [6.196, 7.597, 15.207], [7.31, 9.97, 7.023], [1.256, 6.441, 9.87], [8.974, 7.376, 10.869], [4.71, 5.647, 6.151], [8.618, 2.206, 9.414], [0.608, 2.029, 7.796], [0.932, 1.259, 5.286], [9.949, 7.899, 12.039], [3.703, 7.352, 7.829], [3.868, 2.517, 10.67], [5.804, 9.42, 7.091], [7.311, 1.806, 10.245], [9.529, 4.878, 12.233], [8.168, 1.87, 6.641], [0.851, 2.363, 9.385], [9.794, 10.191, 6.518], [10.38, 9.805, 13.718], [6.063, 10.141, 11.19], [1.893, 6.628, 12.506], [0.265, 6.257, 5.398], [1.03, 7.616, 7.47], [5.348, 8.243, 6.023], [2.071, 10.156, 6.94], [5.714, 8.797, 8.595], [7.937, 3.423, 7.015], [1.5, 1.254, 10.363], [8.584, 0.428, 7.265], [3.1, 1.016, 10.476], [3.407, 3.852, 9.75], [1.693, 5.665, 11.22], [6.418, 3.913, 6.838], [10.377, 4.962, 6.304], [2.784, 7.264, 5.413], [4.814, 7.646, 10.485], [0.572, 4.587, 11.718], [8.85, 5.772, 11.06], [2.972, 4.053, 14.889], [0.256, 6.779, 8.635], [6.988, 0.93, 11.571], [7.472, 7.988, 10.926], [2.973, 2.084, 6.717], [9.535, 7.598, 9.332], [0.846, 8.879, 5.071], [3.179, 5.04, 10.838], [8.918, 4.305, 6.06], [8.88, 10.41, 13.664], [3.555, 0.35, 22.865], [10.175, 7.348, 21.402], [6.041, 2.098, 21.102], [8.452, 5.937, 18.701], [6.038, 5.598, 21.109], [10.001, 7.251, 19.08], [4.98, 0.144, 19.273], [4.455, 2.596, 16.871], [4.622, 7.258, 19.394], [7.798, 9.269, 14.124], [0.789, 9.096, 21.109], [7.206, 4.217, 19.094], [0.787, 5.599, 21.115], [0.772, 7.236, 17.401], [7.442, 5.385, 16.893], [2.262, 2.099, 22.494], [3.596, 10.28, 13.748], [8.803, 3.847, 22.87], [8.764, 2.104, 20.906], [6.167, 1.981, 12.512], [7.217, 9.778, 16.607], [3.517, 2.105, 20.91], [9.806, 4.063, 19.225], [10.174, 3.848, 21.399], [0.529, 3.812, 17.556], [9.606, 5.601, 13.695], [8.838, 4.897, 15.407], [6.018, 4.032, 17.43], [6.039, 9.097, 21.106], [7.301, 2.372, 17.225], [9.912, 1.967, 17.925], [3.515, 9.096, 20.913], [3.553, 3.848, 22.868], [8.761, 5.597, 20.913], [2.261, 5.597, 22.498], [3.412, 8.984, 18.731], [2.432, 0.5, 15.284], [8.309, 2.525, 18.986], [2.26, 9.096, 22.497], [8.68, 0.832, 16.67], [8.803, 0.351, 22.86], [8.802, 7.348, 22.872], [7.51, 9.096, 22.494], [4.692, 3.769, 19.187], [10.178, 0.348, 21.393], [6.362, 3.847, 22.919], [3.512, 5.597, 20.912], [7.512, 2.099, 22.49], [3.552, 7.347, 22.867], [4.927, 0.349, 21.395], [6.364, 0.35, 22.92], [1.112, 3.846, 22.926], [3.277, 5.571, 18.791], [7.51, 5.597, 22.497], [9.829, 5.686, 17.111], [3.34, 2.223, 18.681], [1.114, 0.349, 22.92], [1.112, 7.35, 22.929], [6.362, 7.348, 22.922], [4.165, 6.335, 13.943], [7.117, 3.772, 14.936], [10.307, 10.132, 16.783], [4.924, 3.848, 21.394], [8.764, 9.094, 20.911], [7.97, 0.43, 18.805], [2.131, 3.74, 19.03], [0.79, 2.1, 21.106], [4.924, 7.346, 21.396], [2.39, 0.354, 18.622], [6.615, 9.487, 18.647], [5.023, 8.69, 17.539], [0.358, 7.522, 15.311], [1.822, 5.507, 17.282], [4.669, 2.508, 12.666], [0.521, 8.081, 13.627], [2.125, 8.904, 17.055], [8.728, 1.1, 14.742], [3.809, 1.809, 13.752], [2.195, 7.331, 18.951], [4.83, 5.752, 17.453], [7.072, 7.473, 18.609], [5.489, 7.148, 18.023], [1.503, 0.135, 16.88], [2.464, 8.59, 13.768], [3.0, 7.204, 13.353], [4.867, 3.998, 12.997], [3.199, 2.428, 15.476], [6.781, 3.897, 13.216], [3.91, 4.766, 13.913], [10.065, 3.491, 15.816], [5.278, 10.044, 14.739], [1.915, 2.255, 16.959]]}, "structure_after_r2SCAN": {"cell_angstrom": [10.5, 10.5, 28.0], "elements": "Si Si O O Si O O Si O Si Si Si O O O O Si Si O O O O Si O O O O O Si O Si O O O O O Si O Si O Si O O O O O O O O O Si O Si Si Si Si O Si O O O O O Si Si O O O O O O Si O Hf O Hf O O O O O O O O O Hf O Hf Hf O O O O O O Hf Hf O Hf Hf O O O O O O Hf Hf O Hf Hf Hf O O Hf O Hf O O Hf O Hf O O Hf Hf O Hf O O O O O O Hf O O O O Hf O Hf O O O Be Ti O O O O O O Be Ti O Be O Ti Ti Be O O O", "tags": "01100001000110100010110101011010010101101011100000010111000111101101010122212111112121121221121211112112222111212221222222221211222111221122111111111111111111111111", "positions_angstrom": [[4.136, 7.156, 6.27], [5.793, 7.006, 13.829], [9.952, 2.725, 10.127], [8.192, 3.64, 8.588], [0.783, 10.255, 5.922], [3.46, 0.611, 8.954], [5.888, 6.121, 8.488], [6.009, 8.552, 11.22], [10.328, 5.417, 7.867], [1.398, 2.364, 6.415], [1.23, 7.497, 5.841], [6.636, 9.356, 15.071], [6.854, 5.872, 13.443], [1.045, 3.868, 5.991], [1.9, 3.583, 9.25], [9.166, 0.664, 8.787], [3.33, 0.616, 7.346], [4.938, 7.411, 8.885], [5.598, 8.209, 12.748], [4.761, 0.127, 6.807], [8.417, 0.516, 12.061], [8.646, 3.967, 12.944], [5.347, 4.935, 7.466], [3.451, 0.06, 11.656], [4.253, 4.158, 8.376], [6.252, 7.768, 15.179], [7.31, 9.97, 7.023], [1.27, 6.482, 9.855], [8.964, 7.419, 10.796], [4.71, 5.647, 6.151], [8.621, 2.206, 9.39], [0.608, 2.029, 7.796], [0.932, 1.259, 5.286], [9.997, 8.026, 11.848], [3.703, 7.352, 7.829], [3.878, 2.537, 10.682], [5.804, 9.42, 7.091], [7.267, 1.844, 10.159], [9.65, 5.117, 12.326], [8.168, 1.87, 6.641], [0.838, 2.377, 9.388], [9.794, 10.191, 6.518], [10.44, 9.9, 13.526], [6.058, 10.182, 11.142], [1.984, 6.721, 12.452], [0.265, 6.257, 5.398], [1.03, 7.616, 7.47], [5.348, 8.243, 6.023], [2.071, 10.156, 6.94], [5.714, 8.797, 8.595], [7.937, 3.423, 7.015], [1.498, 1.281, 10.367], [8.584, 0.428, 7.265], [3.09, 1.024, 10.462], [3.405, 3.869, 9.741], [1.744, 5.738, 11.202], [6.418, 3.913, 6.838], [10.377, 4.962, 6.304], [2.784, 7.264, 5.413], [4.809, 7.662, 10.479], [0.618, 4.68, 11.735], [8.845, 5.816, 11.105], [2.916, 4.203, 14.602], [0.256, 6.779, 8.635], [6.98, 0.974, 11.498], [7.461, 8.016, 10.83], [2.973, 2.084, 6.717], [9.486, 7.566, 9.246], [0.846, 8.879, 5.071], [3.205, 5.077, 10.802], [8.918, 4.305, 6.06], [8.944, 10.493, 13.512], [3.6, 0.556, 22.634], [10.22, 7.554, 21.17], [6.086, 2.305, 20.87], [8.494, 6.12, 18.448], [6.084, 5.804, 20.877], [10.034, 7.438, 18.869], [5.036, 0.338, 19.054], [4.437, 2.8, 16.633], [4.682, 7.465, 19.161], [7.861, 9.36, 13.992], [0.835, 9.302, 20.878], [7.24, 4.429, 18.841], [0.833, 5.805, 20.883], [0.814, 7.439, 17.226], [7.484, 5.558, 16.635], [2.307, 2.305, 22.262], [3.62, 10.387, 13.676], [8.849, 4.053, 22.638], [8.81, 2.31, 20.674], [6.201, 2.069, 12.427], [7.298, 9.968, 16.451], [3.563, 2.312, 20.678], [9.836, 4.294, 18.978], [10.22, 4.054, 21.167], [0.536, 4.032, 17.307], [9.849, 6.048, 13.661], [8.781, 5.065, 15.14], [6.045, 4.197, 17.167], [6.085, 9.303, 20.875], [7.313, 2.503, 17.055], [9.958, 2.175, 17.741], [3.561, 9.302, 20.681], [3.598, 4.054, 22.636], [8.807, 5.803, 20.682], [2.306, 5.803, 22.267], [3.486, 9.196, 18.511], [2.448, 0.678, 15.128], [8.341, 2.735, 18.777], [2.306, 9.303, 22.265], [8.732, 1.032, 16.495], [8.849, 0.557, 22.628], [8.847, 7.554, 22.64], [7.555, 9.303, 22.263], [4.722, 3.953, 18.954], [10.223, 0.555, 21.161], [6.408, 4.053, 22.688], [3.558, 5.803, 20.68], [7.557, 2.305, 22.258], [3.598, 7.553, 22.635], [4.973, 0.555, 21.164], [6.41, 0.556, 22.688], [1.158, 4.053, 22.694], [3.326, 5.778, 18.558], [7.555, 5.803, 22.265], [9.865, 5.895, 16.83], [3.347, 2.452, 18.462], [1.16, 0.555, 22.688], [1.157, 7.556, 22.698], [6.407, 7.555, 22.69], [4.242, 6.434, 13.899], [6.811, 3.816, 14.961], [10.328, 10.297, 16.661], [4.969, 4.054, 21.163], [8.809, 9.3, 20.68], [8.034, 0.626, 18.636], [2.141, 3.955, 18.808], [0.835, 2.306, 20.875], [4.97, 7.552, 21.164], [2.435, 0.57, 18.432], [6.684, 9.679, 18.478], [5.092, 8.902, 17.328], [0.404, 7.817, 15.223], [1.866, 5.712, 17.062], [4.659, 2.626, 12.442], [0.54, 8.147, 13.504], [2.182, 9.114, 16.875], [8.791, 1.209, 14.556], [3.821, 1.931, 13.556], [2.255, 7.534, 18.75], [4.894, 5.946, 17.234], [7.125, 7.652, 18.377], [5.554, 7.357, 17.795], [1.519, 0.325, 16.73], [2.523, 8.687, 13.707], [3.062, 7.311, 13.337], [4.91, 4.131, 12.809], [3.172, 2.602, 15.256], [6.744, 3.923, 13.245], [3.94, 4.897, 13.728], [9.947, 3.644, 15.63], [5.352, 10.196, 14.583], [1.904, 2.458, 16.736]]}, "run_times": ["melt and quench of 2 cells with the learned potential PET-MAD, 64 runs (164 atoms): 2,217 to 6,527 s each on 4 vCPUs (AMD EPYC, Intel Xeon).", "r²SCAN relaxation, 128 runs (164 atoms): 104 to 839 s each on 16 vCPUs (AMD EPYC, Intel Xeon).", "HSE06 single point, 4 runs (164 atoms): 380 to 562 s each on 16 vCPUs (AMD EPYC)."]}